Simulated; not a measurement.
{"formula": "NiCd", "space_group": "Fd-3m", "property": "optical response and colour of a metal", "method": {"name": "r²SCAN", "program": "dft", "known_error": "In our tests on 21 metals, its reflectance near 633 nm missed the measured one by 4 percentage points in the median, but by 19 to 28 in copper, TiN and AuAl₂, and in an earlier test by 38 in VN."}, "notes": ["The spectrum is that of independent particles, without local fields or spin–orbit coupling. The free electrons' damping isn't calculated, but taken as 0.1 eV. The transitions between bands are smeared by 0.1 eV, and their lifetimes, which would smooth peaks and dips, are left out.", "A reflectance is a flat surface's at normal incidence, and the colour is that of its mirror reflection in daylight. They and ε are means over polarisations. The film is free-standing and has that mean ε, and the sunlight is AM1.5G. The sphere is far smaller than the wavelength, and a value for a range is a mean over photon energy.", "These are the figures of the magnetic order that is given, and can change much with that order. The plasma energy and colour can be far off if the moments are false.", "The lowest plasmon is taken as the first energy at which ε₁ rises through zero with an ε₂ under 2, or under 5 if that zero is sharp. The strongest peak of energy loss can lie far higher. Over 8 eV ε₁ often grazes zero, so the plasmon can be many eV wide, and another zero could have counted. Its energy hasn't been tested against measurement.", "The remaining notes are on the crystal's structure and ground state.", "r²SCAN can give a metal moments that are too large, or that the real one lacks, and can choose the wrong order."], "caution": "The crystal's structure or ground state is in some doubt; see the notes after the results.", "structure": {"origin_choice": 2, "cell": {"a": 11.349}, "sites": [["Ni", "16c", 0, 0, 0], ["Ni", "32e", 0.202, 0.202, 0.202], ["Cd", "48f", 0.4268, 0.125, 0.125]], "relaxed_in": "r²SCAN", "starting_structure": "a measured one from the Crystallography Open Database"}, "values": {"unscreened_plasma_energy_of_free_electrons_eV": 4.63, "lowest_plasmon_eV": 9.9, "interband_onset_eV": null, "reflectance_percent": {"450 nm": 55, "550 nm": 59, "633 nm": 66, "650 nm": 67}, "permittivity_at_633_nm": {"ε1": -11, "ε2": 17}, "interband_ε2": {"0.5 eV": 84, "0.75 eV": 39, "1 eV": 30, "1.25 eV": 27, "1.5 eV": 25, "2 eV": 16, "3 eV": 11, "5 eV": 5.5}, "plasmonic_quality_−ε1/ε2_at_633_nm": 0.63, "colour_CIELAB": {"L*": 82, "a*": 3, "b*": 4, "C*": 5}, "sunlight_absorbed_by_an_opaque_piece_percent": 32, "daylight_through_a_10_nm_film_percent": 28, "absorption_of_a_small_sphere_in_water_um2_per_um3": {"400 to 700 nm": 18, "700 to 1350 nm": 4.4}, "mean_interband_ε2_from_800_to_2500_nm": 36}, "ground_state": {"method": "r²SCAN", "program": "dft", "energy_above_hull_meV_per_atom": 15, "magnetic_order": "ferromagnetic"}, "notes_on_the_results": {"notes": ["With the transitions between bands, the lowest plasmon lies at 9.90 eV, where the mean ε₁ rises through zero and ε₂, with the free electrons' part, is 1.5.", "The mean ε₂ of the transitions between bands is already over 1 at 0.3 eV, the lowest energy that is looked at, so no onset is given. A clear window, in which it stays under 1 just above the plasmon, is looked for only where the plasmon lies under 5 eV.", "The absorption of a small sphere of it in water has no strong, clear peak between 0.5 and 5 eV, but rises to 96 μm² per μm³ by 5 eV. The sphere's plasmon needs ε₁ near −3.5 and a small ε₂.", "The remaining notes are on the crystal's structure and ground state.", "Learned potentials relaxed some other structures of this formula and put them higher, and DFT didn't calculate them, so one may still be lower."]}, "run_times": {"this_property": ["r²SCAN single point with independent-particle optics (24 atoms, 6×6×6 k-mesh, 405 bands, k·p interpolation between the k-points, spin-polarised): 1.9 min on 16 vCPUs (AMD EPYC)."]}}